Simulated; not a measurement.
{"formula": "Rb5CrCl8", "space_group": "Cmmm", "property": "magnetic ground state among collinear orders", "method": {"name": "r²SCAN+U+rVV10 (U = 1 eV on Cr)", "program": "dft", "known_error": "On oxides and halides with a U in our tests, it told rightly whether a magnet has a net moment or is an antiferromagnet in 158 of 184, missed measured ordered moments by 0.3 μB on average, and gave an order to 10 of 11 that really have none. Its competing phases and elements may have used any of our builds. Put on one zero, their energies agreed within 0.13 meV per atom in nine of ten, but about one magnetic run in fifty ended in another state."}, "notes": ["The moments are spins alone, and a site's is that within a sphere whose radius is about 0.4 of its atom's shortest bond.", "In our tests on five chlorides and bromides, the gap in r²SCAN with a U was up to 1.5 eV too narrow."], "caution": "Some of these results are doubtful; see the notes after them.", "values": {"magnetic_order": "ferromagnetic", "kind_of_order_is_decided_in_this_method": false, "net_moment_μB_per_formula_unit": 3.0, "magnetisation_T": 0.067, "site_moments_μB": {"Cr": 2.76}}, "structure": {"cell": {"a": 9.175, "b": 12.615, "c": 9}, "sites": [["Rb", "2a", 0, 0, 0], ["Rb", "8m", 0.25, 0.25, 0.2522], ["Cr", "2d", 0, 0, 0.5], ["Cl", "4i", 0, 0.2533, 0], ["Cl", "4j", 0, 0.1898, 0.5], ["Cl", "8o", 0.1837, 0, 0.3141]], "relaxed_in": "r²SCAN+U+rVV10 (U = 1 eV on Cr)", "starting_structure": "a guess, made by putting other elements into another crystal's structure, and relaxing or resizing it with learned potentials"}, "ground_state": {"method": "r²SCAN+U+rVV10", "program": "dft", "energy_above_hull_meV_per_atom": 58}, "notes_on_the_results": {"notes": ["The magnetic order is undecided, since the lowest states are too close to rank with confidence. One of them has opposed spins and no net moment, and the values are for another. The spins lie 7.8 Å or more apart and hardly couple, so they would be paramagnetic at all but the lowest temperatures.", "This is the lowest state found from seven collinear starts. With the full k-points, and relaxed only where that promised a gain, the best other state, in which the share of Cr–Cr pairs that are opposed is all at 7.80 Å and all at 9.00 Å, lies within 0.1 meV per Cr of it. The gap depends on the order: in r²SCAN+U+rVV10 and on the same k-points, another state, with opposed spins and no net moment, has a gap that is 0.06 eV wider."]}}